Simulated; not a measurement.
{"formula": "YSc2Se", "space_group": "Cmcm", "property": "relaxed structure and formation energy", "method": {"name": "r²SCAN", "program": "dft", "known_error": "On compounds other than oxides and halides in our tests, it missed measured formation enthalpies by 0.06 eV per atom and volumes by 1.6% on average. Its competing phases and elements may have used any of our builds. Put on one zero, their energies agreed within 0.13 meV per atom in nine of ten, but about one magnetic run in fifty ended in another state."}, "notes": ["A learned potential took the relaxation's first steps, and DFT finished it. No distortion of lower symmetry was looked for, except any that an order of spins or orbitals brings, so the crystal may be unstable against one.", "The hull is built from a list of measured and predicted phases of these elements, in the same method. Most of those were relaxed by a learned potential and then loosely by DFT, which in a few left the potential's cell as it was.", "In our tests the cohesive energies of 22 transition metals missed by 0.4 eV per atom on average, and a compound carries its elements' errors in proportion.", "The states at the Fermi level are averaged over about 0.1 eV.", "The formation energy is relative to hcp Y (ferromagnetic in r²SCAN, unlike the real metal; the moments lower that metal by about 40 meV per Y atom), hcp Sc (ferromagnetic in r²SCAN, unlike the real metal; the moments lower that metal by about 40 meV per Sc atom) and trigonal Se.", "Our list of phases has no other structure of this formula, so none was compared."], "caution": "Some of these results are doubtful; see the notes after them.", "structure": {"cell": {"a": 3.783, "b": 11.133, "c": 8.796}, "sites": [["Y", "4c", 0, 0.0587, 0.25], ["Sc", "8f", 0, 0.3579, 0.045], ["Se", "4c", 0, 0.7669, 0.25]], "relaxed_in": "r²SCAN", "before_relaxation": {"source": "a calculated one from the Alexandria database", "space_group": "Cmcm", "cell": {"a": 3.758, "b": 11.205, "c": 8.81}, "sites": [["Y", "4c", 0, 0.0579, 0.25], ["Sc", "8f", 0, 0.359, 0.0445], ["Se", "4c", 0, 0.7653, 0.25]]}}, "values": {"formation_energy_eV_per_atom": -0.904, "energy_above_hull_meV_per_atom": 102, "cohesive_energy_eV_per_atom": 4.58, "band_gap_eV": 0.0, "states_at_fermi_level_per_eV_per_atom": 0.64, "unenhanced_sommerfeld_coefficient_mJ_per_K2_per_mol_of_atoms": 1.51, "density_g_per_cm3": 4.62, "volume_Å3_per_atom": 23.15, "magnetic_order": "ferromagnetic", "kind_of_order_is_decided_in_this_method": false, "net_moment_μB_per_formula_unit": 0.86, "dimensions_of_bonding": 3, "is_polar": false, "nearest_neighbours_Å": {"Sc–Se": 2.8, "Y–Se": 2.99}, "neighbours": {"Y": "3 Se (2 at 2.99 and 1 at 3.25 Å), 10 Sc (4 at 3.34, 4 at 3.44 and 2 at 3.79 Å) and 2 Y at 3.78 Å", "Sc": "3 Se (2 at 2.80 and 1 at 2.94 Å), 4 Sc (2 at 3.16, 1 at 3.26 and 1 at 3.61 Å) and 4 Y (2 at 3.34 and 2 at 3.44 Å)", "Se": "6 Sc (4 at 2.80 and 2 at 2.94 Å) and 3 Y (2 at 2.99 and 1 at 3.25 Å)"}, "lowest_mixture_of_other_formulas": [{"formula": "YSe", "space_group": "P6_3/mmc", "share_of_atoms": 0.5, "formation_energy_eV_per_atom": -2.01, "structure_is_from": "OQMD"}, {"formula": "Sc", "share_of_atoms": 0.5}], "energy_above_that_mixture_meV_per_atom": 102}, "notes_on_the_results": {"notes": ["Through its 3 Se, Y shares edges with 2 Sc, and corners with 6 Y (Y–Se–Y 78 to 141°) and 14 Sc. Through its 3 Se, Sc shares edges with 1 Y and 3 Sc, and corners with 7 Y and 9 Sc (Sc–Se–Sc 85 to 138°).", "The YSe in the mixture lies 3 meV per atom below a measured form, which is in space group Fm-3m (COD 1538958).", "The magnetic order is undecided, since a rougher run with opposed spins, which are slight within the atomic spheres, ended near or below parallel spins and wasn't followed up. DFT often gives a metal weak moments that the real one lacks, so this one's may not be real."]}, "run_times": {"relaxation_and_ground_state": ["The learned potential PET-MAD, first guess at the structure, which DFT may not use (8 atoms): 9 s on 4 vCPUs (AMD EPYC).", "r²SCAN single point, 6 runs (8 atoms): from 12 s (288 k-points, light settings) to 1.7 min (288 k-points, spin-polarised, light settings) on 4 vCPUs (Intel Xeon), summing to 3.9 min.", "r²SCAN single point, 12 runs (spin-polarised): from 11 s (16 atoms, 144 k-points, light settings) to 43 s (32 atoms, 72 k-points, light settings) on 16 vCPUs, summing to 5.5 min.", "r²SCAN relaxation, 2 runs (8 atoms, 240 k-points): 11 s (5 steps) and 17 s (spin-polarised, 6 steps) on 16 vCPUs (AMD EPYC).", "r²SCAN single point with band energies (8 atoms, 600 k-points, bands at 217 k-points, spin-polarised): 17 s on 16 vCPUs (AMD EPYC).", "Together these used 1.9 vCPU-hours."]}}